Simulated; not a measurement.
{"formula": "CoRu5Al6", "space_group": "Immm", "property": "electric field gradients and quadrupole couplings", "method": {"name": "r²SCAN", "program": "dft", "known_error": "In our tests on 74 crystals, none a known magnet or with a U, 83 quadrupole couplings lay typically 10% from the measured ones, but small ones can be far off, and in four salts with nearly degenerate d orbitals Fe's Mössbauer splittings were mostly 1.6 to 3 times too large."}, "notes": ["The gradients are for atoms at rest. Vzz is the tensor's principal value of largest size. A coupling is the size of eQVzz/h, for the isotope's tabulated quadrupole moment Q (Stone, IAEA, INDC(NDS)-0833, 2021). A site's number counts its element's sites in the structure's order.", "The gradients are those of the magnetic state, whose order, uneven filling of the orbitals or slight distortion can give a site a gradient or an asymmetry that the structure's symmetry forbids. Where it makes a site's atoms differ, the largest is given. An NQR line leaves out the hyperfine field of that order, which would split it.", "The remaining notes are on the crystal's structure and ground state.", "r²SCAN puts the magnetic metals Cr, Fe and Co too low in energy beside many of their compounds, so one that has been made can seem unstable, most of all where that element is among its competing phases."], "caution": "Some of these results are doubtful; see the notes after them.", "values": {"sites": {"Co": {"Vzz_1e21_V_per_m2": 1.67, "asymmetry": 0.41, "isotope": "59Co", "quadrupole_coupling_size_MHz": 16.9, "highest_NQR_line_MHz": 3.57}, "Ru1": {"Vzz_1e21_V_per_m2": 4.18, "asymmetry": 0.04, "isotope": "101Ru", "quadrupole_coupling_size_MHz": 46.5, "highest_NQR_line_MHz": 13.9}, "Ru2": {"Vzz_1e21_V_per_m2": -0.9, "asymmetry": 0.23, "isotope": "101Ru", "quadrupole_coupling_size_MHz": 9.97, "highest_NQR_line_MHz": 2.96}, "Ru3": {"Vzz_1e21_V_per_m2": -2.11, "asymmetry": 0.31, "isotope": "101Ru", "quadrupole_coupling_size_MHz": 23.5, "highest_NQR_line_MHz": 6.92}, "Al1": {"Vzz_1e21_V_per_m2": 0.8, "asymmetry": 0.78, "Vzz_axis": "along a", "isotope": "27Al", "quadrupole_coupling_size_MHz": 2.82, "highest_NQR_line_MHz": 0.773}, "Al2": {"Vzz_1e21_V_per_m2": 0.66, "asymmetry": 0.12, "Vzz_axis": "along its bonds to Co and Ru", "isotope": "27Al", "quadrupole_coupling_size_MHz": 2.34, "highest_NQR_line_MHz": 0.699}}}, "structure": {"cell": {"a": 4.185, "b": 5.95, "c": 12.546}, "sites": [["Co", "2a", 0, 0, 0], ["Ru", "2d", 0.5, 0, 0.5], ["Ru", "4i", 0, 0, 0.334], ["Ru", "4j", 0.5, 0, 0.1639], ["Al", "4h", 0, 0.2524, 0.5], ["Al", "8l", 0, 0.2484, 0.1663]], "relaxed_in": "r²SCAN", "starting_structure": "a calculated one from the Alexandria database"}, "ground_state": {"method": "r²SCAN", "program": "dft", "energy_above_hull_meV_per_atom": 9, "magnetic_order": "antiferromagnetic"}, "notes_on_the_results": {"notes": ["By Löwdin's projections, Al1's p orbital along the axis of Vzz holds 0.73 electrons, and the two across it 0.73 each on average; Al2's p orbital along the axis of Vzz holds 0.72 electrons, and the two across it 0.72 each on average. These counts move charge from anions to cations, so they compare only between sites with like neighbours, and to about 0.03 electron. In our tests an imbalance of under 0.2 electron followed the gradient poorly.", "At Co, Ru1, Ru2 and Ru3, a coarser mesh of k-points may change the gradient by up to a quarter, or by 0.04 × 10²¹ V/m² where it is small.", "The remaining notes are on the crystal's structure and ground state.", "Only some starts reach its moments, and DFT often gives such a metal moments that the real one lacks, so this one's may not be real."]}, "run_times": {"this_property": ["r²SCAN single point with electric field gradients, 2 runs (24 atoms, spin-polarised): 67 s (288 k-points) and 2.0 min (600 k-points) on 16 vCPUs (AMD EPYC).", "r²SCAN single point (24 atoms, 288 k-points, spin-polarised): 2.2 min on 16 vCPUs (AMD EPYC).", "Together these used 85 vCPU-minutes."]}}